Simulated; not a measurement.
{"defect": "S in place of O", "place": "2.5 Å into the amorphous SiO₂ from interface 2, monolayer MoS₂ over amorphous SiO₂", "stack": "amorphous SiO₂ on monolayer MoS₂", "series": ["S on the O site of amorphous SiO₂ in a stack of amorphous SiO₂ on monolayer MoS₂, by its depth at interface 2, monolayer MoS₂ over amorphous SiO₂"], "model": "The clean cell has 183 atoms and is 12.7 × 11.0 Å in the plane. It repeats 6 Å of monolayer MoS₂ and 16 Å of amorphous SiO₂, with no vacuum. The periodic stack alternates unstrained monolayer MoS₂ with amorphous SiO₂, whose outermost O atoms are 14 Å apart, across van der Waals gaps. The oxide's faces have 2.9 hydroxyl groups per nm². The oxide was melted and quenched alone, between flat walls, on the learned potential NEP89, and then annealed on the learned potential PET-MAD, while a restraint kept the film from polarising along the normal. This one was chosen from 8 that r²SCAN+rVV10 relaxed, by their energies, gaps, built-in fields and odd coordinations. r²SCAN+rVV10 aged it by keeping whichever of 84 local disturbances lowered it, and relaxed its atoms and its period. It is one model of many possible local structures.", "method": "Plane-wave PAW DFT in our DFT code, with waves that fade out about a cutoff of 510 eV and end at 561, the one k-point (¼, ¼, ¼) and 0.01 eV of Gaussian smearing. The meta-GGA r²SCAN and the screened hybrid HSE06 each relaxed all the atoms, at a fixed lattice. In this stack r²SCAN has rVV10 and HSE06 has D3(BJ), and the others have no dispersion. In the model that corrects for periodic images, the sheet has its bulk crystal's permittivities over one layer's spacing, and a further 0.6 Å of vacuum, with smoothed edges, parts it from the insulator on each side. That width was fitted to the far atoms' potentials in 58 charged states of such stacks with glasses, and in five with h-BN. The learned potential PET-MAD, which knows no charge, relaxed 44 starts near this site and proposed 10 forms. Rough neutral single points, and then the relaxed states' orbitals, suggested which charges could be stable with the Fermi level between about -1.6 and 3.7 eV on HSE06's scale below. No charge past ±4 was tried, nor past ±2 in a cell that differs from the clean one only by an O atom or an added H. r²SCAN relaxed the likeliest forms, and some that were built by rule, with the charge +2, +1 or 0. In each charge that it held, it also relaxed any new form among the lowest two that another learned potential found from those forms and 32 or more distortions. That search had two rounds, whose starts and forms are counted together, repeats included. The second had more and other distortions, and handed up to twice as many forms to r²SCAN. HSE06 relaxed the lowest of them and further starts, with the charge +1 or 0. Each charge's lowest state was then solved again, in every functional, with a free spin and a search for lower electronic states. A charge counts only if it stays at the defect. Its periodic images are removed by this study's own solution of Komsa and Pasquarello's model, with a Gaussian charge and a fitted dipole between layers of calculated permittivity, lined up at the far atoms. As a check, HSE06 relaxed each state again in a cell of twice the area, without that search. A layer's band edges are calculated apart, in the same functional on a k-mesh, and lined up by the potential at its inner atoms. They are the bulk material's, and lack a thin layer's confinement, though a monolayer's are those of the lone sheet. A crystal's have r²SCAN's shift from spin–orbit coupling, which nothing else has, and a glass's lie in the tails of its bands. No energy has vibrations or temperature.", "known_errors": "Against 10 measured levels of dangling bonds at Si and SiC under SiO₂, HSE06 was 0.58 eV off on average (28% of the gap). That failed our check, as it did no better between like cases than predicting no change. On Si its +1/0 levels were on average 0.31 eV too low (28%), and its 0/−1 levels 0.13 eV too high (12%). On SiC those of a C adatom over a second-layer C, which may not be the measured centre, were 2.01 eV too high (62%). Against 46 measured levels of main-group defects in bulk crystals, placed in the middle of such stacks' channels, HSE06 gave a value for 43, and was 0.13 eV off on average (7% of the gap). That missed our marks, but beat predicting no change between like cases. Against 24 measured levels of transition metals placed likewise, HSE06 was 0.18 eV off on average (13% of the gap). That passed our check. Against 9 measured levels in insulators, which are less surely assigned, HSE06 gave a value for 7, and was 0.54 eV off on average (8% of the insulator's calculated gap), mostly too low. That missed our marks, but beat predicting no change between like cases. Against 36 measured valence offsets at insulators, HSE06 was 0.73 eV off on average (36% of their size), mostly too low. That missed our marks, but beat predicting no change between like cases. HSE06's isotropic hyperfine couplings were a median of 22% from 9 measured ones. That missed our marks, but beat predicting no change between like cases. This stack's HSE06 barrier for holes from MoS₂ into amorphous SiO₂, as a mean over its interfaces, is 1.17 eV (30%) under one laboratory's measurement. A 4×4 k-mesh moved r²SCAN's formation energies of seven defects by up to 0.03 eV (about 1%) in a stack on Si that is 12 Å wide, and a Si vacancy's by 0.18 eV (about 5%) in one of 11 Å. The search for forms had one round unless the method says two, and it can miss a lower one, above all in a glass. After one round, a harder search put some charge over 0.1 eV lower in r²SCAN in 18 of 70 random defects, by 0.55 eV on average (19% of those formation energies) and up to 1.3. After two, a third round did so in 8 of 50 others, by 0.47 eV on average (23% of those formation energies) and up to 1.0. A state with fewer than two unpaired electrons had our DFT code's light search for lower electronic states, and its standard one lowered none of 180 such states. In 139 defects, VASP's r²SCAN levels on the same structures differed by 0.02 eV on average (0.8% of the first layer's HSE06 gap).", "notes": ["None of the other charges that were tried gave HSE06 a deep level in that range. This cell can't show a shallow level.", "The defect may have further levels in its own layer's wider gap, since a charge whose orbital lies in the bands of monolayer MoS₂ can't be kept on it here."], "conventions": "Edges, levels and orbitals count from each functional's own valence edge of monolayer MoS₂, where that layer comes nearest to the defect. A formation energy has the Fermi level there, and exchanges atoms with orthorhombic S₈ and O₂ molecules. A solid element has its r²SCAN structure, a dense k-mesh, and no spin unless it's Cr, Mn, Fe, Co or Ni. Atoms keep their numbers in the clean stack. The near atoms' places count from the defect's centre, with z across the layers. Each is at its periodic image nearest that, so a bond may cross the cell's edge. An IAO charge is an atom's charge in our DFT code's intrinsic atomic orbitals.", "the_site_in_the_clean_stack_in_HSE06": {"atoms": [{"atom": "O139", "bonds_angstrom": ["Si 1.627", "Si 1.633"], "bond_angles_degrees": [122.8], "iao_charge": -0.92}]}, "band_edges_eV": {"HSE06": {"monolayer MoS₂": {"valence": 0.0, "conduction": 2.12}, "amorphous SiO₂": {"valence": -2.76, "conduction": 4.71}}, "HISS": {"monolayer MoS₂": {"valence": 0.0, "conduction": 2.14}, "amorphous SiO₂": {"valence": -3.39, "conduction": 5.15}}, "TASK": {"monolayer MoS₂": {"valence": 0.0, "conduction": 1.76}, "amorphous SiO₂": {"valence": -2.38, "conduction": 6.11}}, "r²SCAN": {"monolayer MoS₂": {"valence": 0.0, "conduction": 1.73}, "amorphous SiO₂": {"valence": -2.13, "conduction": 4.11}}}, "lowest held charges as the Fermi level rises through the gap of monolayer MoS₂": {"HSE06": ["0"], "HISS": ["0"], "TASK": ["0"], "r²SCAN": ["0"]}, "charge_states": [{"charge": "0", "formation_energy_eV": {"HSE06": 3.03, "HISS": 3.33, "r²SCAN": 3.17}, "in_HSE06": {"net_spin_moment_mu_B": 0, "atoms": [{"atom": "S184", "bonds_angstrom": {"Si79": 2.115, "Si58": 2.126}, "bond_angles_degrees": [94.5], "iao_charge": -0.46}], "new_bonds_angstrom": {"Si58–S184": 2.13, "Si79–S184": 2.11}, "largest_move_of_a_host_atom_angstrom": {"within 5 Å": 0.29, "beyond": 0.23}, "localised_orbitals": [{"eV": -1.21, "spin": "both", "filling": 1.0, "share_on_the_near_atoms": 0.73, "largest_shares": {"S184": 0.56}}], "included_correction_for_periodic_images_eV": 0.0, "near_atoms_angstrom": {"S184": [0.0, 0.0, 0.0], "Si79": [-0.05, 0.98, -1.87], "Si58": [-0.14, -1.95, -0.83], "O150": [0.68, 2.42, -1.69], "O162": [1.38, -2.52, -0.98], "O157": [-1.57, 1.16, -2.38], "O131": [-0.81, -1.88, -2.3], "O105": [-1.14, -2.86, 0.07], "O174": [0.7, 0.15, -3.02], "O133": [2.37, -2.29, 1.36], "Si70": [2.75, -2.79, -0.13], "Si85": [-2.86, 2.06, -2.03], "O143": [-3.82, 1.4, -0.92], "S31": [-1.0, 0.08, 4.05], "Si81": [2.09, 3.13, -1.97], "H182": [3.03, -2.36, 2.05], "O110": [-2.29, 3.46, -1.44]}}, "change of HSE06's formation energy in a cell of twice the area, eV": 0.0}], "to_add_to_HSE06's_formation_energies_eV": {"with S from monolayer MoS₂ that is in equilibrium with the element Mo": 1.45, "with O from amorphous SiO₂ that is in equilibrium with the element Si": -4.3}, "charges_tried_and_not_held": {"HSE06": {"+1": "a hole lay in the stack's own filled states, wholly or in part"}, "r²SCAN": {"+2": "a hole lay in the stack's own filled states, wholly or in part", "+1": "a hole lay in the stack's own filled states, wholly or in part"}}, "agreement_of_the_functionals": {"formation_energies_of_one_sign": "1 of 1"}, "run_times": ["r²SCAN relaxation in our DFT code (183 atoms): 63 s on 16 vCPUs (AMD EPYC).", "search of the defect's forms with the learned potential PET-MAD, 2 runs (183 atoms): 132 to 158 s each on 16 vCPUs (AMD EPYC, Intel Xeon).", "r²SCAN single point with a search for lower states in our DFT code (183 atoms): 199 s on 16 vCPUs (AMD EPYC).", "r²SCAN rough single points on the proposed forms in our DFT code, 3 runs (183 atoms): 24 to 101 s each on 16 vCPUs (AMD EPYC 9755, Intel Xeon 6975P-C).", "r²SCAN relaxation in our DFT code, 10 runs (183 atoms): 15 to 26 s each on one H100.", "relaxations with a learned potential, and not DFT, 2 runs (183 atoms): 10 to 11 s each on one shared H100.", "r²SCAN single point with a search for lower states in our DFT code (183 atoms): 18 s on one H100.", "HSE06 relaxation in our DFT code (183 atoms): 453 s on 16 vCPUs (AMD EPYC).", "HSE06 single point with a search for lower states in our DFT code (183 atoms): 909 s on 16 vCPUs (AMD EPYC).", "HSE06 relaxation in our DFT code, 3 runs (183 to 366 atoms): 15 to 51 s each on one H100.", "HSE06 single point with a search for lower states in our DFT code (183 atoms): 35 s on one H100.", "HISS single point with a search for lower states in our DFT code (183 atoms): 56 s on one H100.", "HISS single point with a search for lower states in our DFT code (183 atoms): 1,029 s on 16 vCPUs (AMD EPYC).", "TASK single point with a search for lower states in our DFT code (183 atoms): 18 s on one H100.", "TASK single point with a search for lower states in our DFT code (183 atoms): 193 s on 16 vCPUs (AMD EPYC).", "HSE06 relaxation in our DFT code (366 atoms): 61 s on one H200."]}